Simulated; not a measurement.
{"series": "Loss of F from GaFₙMe₃₋ₙ as a radical, in the gas", "what_changes": "the number of F ligands, n", "about": "These values are gathered from the members' own records, and the series may have further members that aren't given here. A pair of members is compared in the methods that have both. The methods disagree on it if two put it in opposite orders, each by more than any stated margin, and it's otherwise too close to tell if one is within that margin. Signs are counted likewise. A percentage is null where the mean size is within the margin. Agreement between methods doesn't show that they're right.", "quantities": [{"quantity": "the reaction's enthalpy at 298 K, in kJ/mol", "methods_and_checks": ["Single points, in Gaussian bases, on PBE0-D3(BJ) structures, with shared vibrational and spin–orbit terms. CCSD(T) is in a triple-zeta basis, with MP2's correction to quadruple zeta. A member may never have been made. The check that follows covers only the members that are marked as within it. On 36 measured main-group bond enthalpies (nearly all to H, halogens or alkyls, and none of them to Ga or In), ωB97M-V is off by a mean of 10 kJ/mol (3.1%), and passes the marks that were set beforehand."], "members": [{"member": "GaMe2F", "ωB97M-V": 564.4, "PBE0-D3(BJ)": 551.0, "r²SCAN-D4": 561.3, "ωB97M(2)": 567.3, "CCSD(T)": 568.6}, {"member": "GaMeF2", "ωB97M-V": 531.2, "PBE0-D3(BJ)": 519.2, "r²SCAN-D4": 527.3, "ωB97M(2)": 535.2, "CCSD(T)": 539.4}, {"member": "GaF3", "ωB97M-V": 494.5, "PBE0-D3(BJ)": 483.6, "r²SCAN-D4": 491.0, "ωB97M(2)": 497.8, "CCSD(T)": 506.8}], "agreement": {"margin": 4.0, "all methods": {"on_each_member's_sign": {"agree": 3, "disagree": 0}, "on_each_pair's_order": {"agree": 3, "disagree": 0}}, "PBE0-D3(BJ) against ωB97M-V": {"on_each_member's_sign": {"agree": 3, "disagree": 0}, "on_each_pair's_order": {"agree": 3, "disagree": 0}, "mean_difference": -12.1, "mean_absolute_difference_as_percent_of_the_mean_size": 2.3, "mean_absolute_difference_in_changes_between_members_as_percent_of_their_mean_size": 3.6}, "r²SCAN-D4 against ωB97M-V": {"on_each_member's_sign": {"agree": 3, "disagree": 0}, "on_each_pair's_order": {"agree": 3, "disagree": 0}, "mean_difference": -3.5, "mean_absolute_difference_as_percent_of_the_mean_size": 0.7, "mean_absolute_difference_in_changes_between_members_as_percent_of_their_mean_size": 1.1}, "ωB97M(2) against ωB97M-V": {"on_each_member's_sign": {"agree": 3, "disagree": 0}, "on_each_pair's_order": {"agree": 3, "disagree": 0}, "mean_difference": 3.4, "mean_absolute_difference_as_percent_of_the_mean_size": 0.6, "mean_absolute_difference_in_changes_between_members_as_percent_of_their_mean_size": 1.6}, "CCSD(T) against ωB97M-V": {"on_each_member's_sign": {"agree": 3, "disagree": 0}, "on_each_pair's_order": {"agree": 3, "disagree": 0}, "mean_difference": 8.23, "mean_absolute_difference_as_percent_of_the_mean_size": 1.6, "mean_absolute_difference_in_changes_between_members_as_percent_of_their_mean_size": 11.6}}}, {"quantity": "the length of the bond that breaks, in Å", "methods_and_checks": ["Relaxed in PBE0-D3(BJ), in the DFT code. On 33 measured gas-phase bond lengths, PBE0-D3(BJ) is off by a mean of 0.009 Å (0.5%), and passes the marks that were set beforehand."], "members": [{"member": "GaMe2F", "PBE0-D3(BJ)": 1.77}, {"member": "GaMeF2", "PBE0-D3(BJ)": 1.74}, {"member": "GaF3", "PBE0-D3(BJ)": 1.715}]}]}